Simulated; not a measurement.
{"formula": "CdC2O4·3H2O", "space_group": "P-1", "property": "large polarons", "method": {"name": "r²SCAN+rVV10, by Fröhlich's model and Feynman's solution of it, from the band masses, the Born charges and the vibrations at Γ, with the response to a field in r²SCAN", "program": "dft", "known_error": "In our tests on six simple semiconductors and halides, the electrons' coupling lay within 20% of the value that follows from measurements in five (listed by Devreese, arXiv:cond-mat/0004497) and was half of it in CuCl (whose measured phonon we took from memory), and holes, edges of d or f bands and compounds of Pb, Bi or Po weren't tested."}, "notes": ["Masses are in electron masses, at the polar phonons' energy from each band edge, and α is the Fröhlich coupling. The model leaves out short-range forces, which can trap a carrier whatever its α.", "Here k is in the reciprocal vectors of the cell that is given.", "The remaining notes are on the crystal's structure and ground state.", "The gap in r²SCAN+rVV10 is typically 20 to 30% too narrow, by our tests."], "values": {"electron_frohlich_coupling": 9.45, "electron_polaron_binding_meV": null, "electron_polaron_mass_m_e": null, "hole_frohlich_coupling": null, "hole_polaron_binding_meV": null, "hole_polaron_mass_m_e": null, "mean_longitudinal_polar_phonon_meV": 56}, "structure": {"cell": {"a": 5.98, "b": 6.501, "c": 8.352, "alpha": 74.53, "beta": 73.57, "gamma": 80.72}, "sites": [["Cd", "2i", 0.0497, 0.2978, 0.2049], ["H", "2i", 0.0379, 0.8887, 0.1445], ["H", "2i", 0.2405, 1.0093, 0.5678], ["H", "2i", 0.2815, 0.9023, 0.1683], ["H", "2i", 0.3969, 0.8386, 0.6808], ["H", "2i", 0.388, 0.7619, 0.4148], ["H", "2i", 0.3986, 0.3041, 0.722], ["C", "2i", 0.0592, 0.3961, 0.5486], ["C", "2i", 0.4325, 0.584, 0.9414], ["O", "2i", 0.0875, 0.3937, 0.6928], ["O", "2i", 0.1183, 0.2423, 0.4771], ["O", "2i", 0.1581, -0.0133, 0.1135], ["O", "2i", 0.2215, 0.5566, 0.9622], ["O", "2i", 0.2868, 0.8551, 0.6087], ["O", "2i", 0.4318, 0.7231, 0.3034], ["O", "2i", 0.459, 0.2673, 0.1641]], "relaxed_in": "r²SCAN+rVV10", "starting_structure": "a measured one from the Crystallography Open Database"}, "ground_state": {"method": "r²SCAN+rVV10", "program": "dft", "energy_above_hull_meV_per_atom": 37, "magnetic_order": "none"}, "notes_on_the_results": {"notes": ["ε∞ is 2.51 and ε₀ is 4.94, and 1/ε∞ − 1/ε₀, as a mean over directions, is 0.196. The longitudinal polar modes that screen most lie between 16 and 208 meV. One mean stands for them only roughly.", "Electrons, at a point near k = (0.11, 0.43, 0.25): the conductivity mass is 6.5, and α uses ⟨√m⟩² = 7.6. Summed over the polar modes, α is 9.45, and with a mean phonon of 56 meV the length √(ħ/2mω) is 3.0 Å. The polaron is bound by 698 meV, and its mass is 1200. With the band's anisotropy, the coupling is taken to add to the polaron's mass as α = 10.93 would in a round band. By direction and band, the masses run from about 3.6 to 19 or more, so one mass stands for them only roughly. The polaron's binding and mass count as no value, since so strongly coupled a carrier may well trap itself and hop, which a large polaron's model doesn't describe.", "Holes, at a point near k = (−0.15, 0.21, 0.4): the conductivity mass is 4.5, and α uses ⟨√m⟩² = 6.4. Summed over the polar modes, α is 8.66, and with a mean phonon of 56 meV the length √(ħ/2mω) is 3.3 Å. The polaron is bound by 607 meV, and its mass is 450. With the band's anisotropy, the coupling is taken to add to the polaron's mass as α = 9.79 would in a round band. By direction and band, the masses run from about 3.1 to 14 or more, so one mass stands for them only roughly. The polaron's binding and mass are unsure, since so strongly coupled a carrier may well trap itself and hop, which a large polaron's model doesn't describe. None of these numbers for the holes counts as a value, since in r²SCAN+rVV10 another valley at Γ, or a flat stretch of the band, lies within 0.05 eV of their edge, and the model leaves that out."]}, "run_times": {"this_property": ["r²SCAN+rVV10 finite-difference Γ-point phonons with their ground state (32 atoms, 40 k-points): 12 min on 16 vCPUs (Intel Xeon).", "r²SCAN DFPT permittivity and Born charges with their ground state (32 atoms, 40 k-points, further k-points of its own for the field's response): 51 s on 16 vCPUs (Intel Xeon).", "r²SCAN+rVV10 single point with band energies, 7 runs (32 atoms, 40 k-points): from 5 s (bands at 1 k-point) to 32 s (bands at 393 k-points) on 16 vCPUs, summing to 1.8 min.", "Together these used 3.9 vCPU-hours."]}}